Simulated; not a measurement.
{"formula": "ZnGaAlSe4", "space_group": "I-4", "property": "spin–orbit splittings at the band edges", "method": {"name": "r²SCAN with spin–orbit coupling", "program": "dft", "known_error": "In our tests on 11 semiconductors with no atom heavier than tellurium, r²SCAN's split-off energies were typically 5% under the measured ones (in Carrier and Wei, arXiv:cond-mat/0403409), while its gaps are usually too narrow, and its spin splittings have had only one test against measurement (Sakano et al., arXiv:1205.3005)."}, "notes": ["The bands, and so the gap, were made self-consistent with spin–orbit coupling, with no atom moved.", "The remaining notes are on the crystal's structure and ground state.", "The gap in r²SCAN is typically 20 to 30% too narrow, by our tests."], "structure": {"cell": {"a": 5.566, "c": 10.94}, "sites": [["Zn", "2a", 0, 0, 0], ["Ga", "2c", 0, 0.5, 0.25], ["Al", "2b", 0, 0, 0.5], ["Se", "8g", 0.2362, 0.2539, 0.6309]], "relaxed_in": "r²SCAN", "starting_structure": "a calculated one from the Open Quantum Materials Database"}, "values": {"r²SCAN_gap_without_the_coupling_eV": 2.55, "r²SCAN_gap_with_the_coupling_eV": 2.43, "valence_top_at": "Γ", "conduction_bottom_at": "Γ", "valence_split_off_energy_eV": 0.37, "valence_spin_splitting_meV": 0, "valence_spin_splitting_coefficient_α_eV_Å": 0.13, "conduction_spin_splitting_meV": 0, "conduction_spin_splitting_coefficient_α_eV_Å": "under 0.05"}, "ground_state": {"method": "r²SCAN", "program": "dft", "energy_above_hull_meV_per_atom": 1, "magnetic_order": "none"}, "notes_on_the_results": {"notes": ["Without the coupling, the valence edge at Γ has three levels within 19 meV. With it, the second pair of levels there lies 14 meV lower than the first, and the third 381 meV lower. That fits one threefold level which the crystal field has split, with a split-off energy of 374 meV, though the levels' orbitals weren't examined.", "Without the coupling, the conduction edge isn't a threefold level that lies clear of the other bands, so it gets no split-off energy.", "Spins at the valence edge: the band's two branches lie within 1 meV of each other. Near Γ they part by 2αk, with a linear coefficient α of 0.13 eV Å across [0 0 1] and next to nothing along it. The spins turn the opposite way to k as k goes round the point, in Dresselhaus's pattern. Their component along any one axis makes up at most 50% of their squared length, with each direction of k weighted by its splitting squared. Rashba's pattern makes up 0% of the spins' squared length, with the same weights.", "Spins at the conduction edge: the band's two branches lie within 1 meV of each other. Near Γ they have no splitting that is linear in k, or one with a coefficient under 0.05 eV Å. The fit gives about 0.033, which is too small to be resolved here."]}, "run_times": {"this_property": ["r²SCAN+SOC single point with band energies (7 atoms, 4×4×4 k-mesh, with a search for the band edges over many further k-points): 29 s on 16 vCPUs (AMD EPYC)."]}}